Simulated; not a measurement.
{"formula": "Rb3VCl6", "space_group": "C2/c", "property": "band gap and magnetic moments under pressure", "method": {"name": "r²SCAN+U+rVV10 (U = 1 eV on V), from cells of slightly less and more volume with the shape and atoms relaxed, at 0 K", "program": "dft", "known_error": "In our tests of r²SCAN on nine mostly stiff crystals without moments, the gap's dE/d ln V was on average 1.0 eV from the measured one and its dE/dP 7 meV per GPa, though a soft crystal's error per GPa can be many times that, and those tests say nothing of a magnet's slopes."}, "notes": ["The remaining notes are on the crystal's structure and ground state.", "In our tests on five chlorides and bromides, the gap in r²SCAN with a U was up to 1.5 eV too narrow.", "r²SCAN+U+rVV10 can choose the wrong magnetic order, or give one to a crystal that really has none."], "caution": "Some of these results are doubtful; see the notes after them.", "structure": {"cell": {"a": 25.002, "b": 7.593, "c": 12.135, "beta": 99.89}, "sites": [["Rb", "8f", 0.0515, 0.2487, 0.9339], ["Rb", "8f", 0.1539, 0.3165, 0.6458], ["Rb", "8f", 0.1617, 0.1885, 0.2991], ["V", "4c", 0.25, 0.25, 0], ["V", "4e", 0, 0.2189, 0.25], ["Cl", "8f", 0.0552, 0.0118, 0.689], ["Cl", "8f", 0.0551, 0.4443, 0.1847], ["Cl", "8f", 0.0563, 0.2244, 0.4285], ["Cl", "8f", 0.1758, 0.4404, 0.9226], ["Cl", "8f", 0.1825, 0.0441, 0.035], ["Cl", "8f", 0.2499, 0.1176, 0.82]], "relaxed_in": "r²SCAN+U+rVV10 (U = 1 eV on V)", "starting_structure": "a calculated one from the Materials Cloud three-dimensional crystals database, as copied in the data set Massive Atomic Diversity"}, "values": {"gap_slope_with_pressure_meV_per_GPa": -43.6, "gap_slope_with_log_volume_eV": 0.94, "least_direct_gap_slope_with_log_volume_eV": 0.94, "log_moment_slope_with_log_volume": 0.03, "hydrostatic_bulk_modulus_GPa": 21.5}, "ground_state": {"method": "r²SCAN+U+rVV10", "program": "dft", "energy_above_hull_meV_per_atom": 0, "band_gap_eV": 1.57, "magnetic_order": "ferromagnetic", "kind_of_order_is_decided_in_this_method": false}, "notes_on_the_results": {"notes": ["With 2% less and more volume (steps of 0.02 in ln V), and the shape and atoms relaxed, in the same magnetic order, the pressure changes by +0.46 and −0.40 GPa, which is a bulk modulus of 21.5 GPa. Each 1% of volume changes a by 0.19%, b by 0.38% and c by 0.44%, and the angles too.", "The r²SCAN+U+rVV10 gap changes by −19 meV when squeezed and by +18 meV when stretched, so dE/d ln V is 0.94 eV and dE/dP is −43.6 meV per GPa.", "The gap stays direct, so the least direct gap has nearly the same slope.", "The integral of the spin density's size, which is 0.23 μB per atom, changes by −0.05% when squeezed and by +0.05% when stretched, so d ln m/d ln V is 0.03. The net moment doesn't change.", "A slope of under 1 eV in the volume is within the method's error, so even its sign is unsure.", "The remaining notes are on the crystal's structure and ground state.", "The magnetic order is undecided, since the lowest states are too close to rank with confidence."]}, "run_times": {"this_property": ["r²SCAN+U+rVV10 relaxation in a fixed cell, 7 runs (40 atoms, 36 k-points, spin-polarised): from 2.7 min (1 step) to 7.5 min (4 steps) on 16 vCPUs, summing to 31 min.", "r²SCAN+U+rVV10 single point with band energies, 3 runs (40 atoms, 36 k-points, bands at 14 k-points, spin-polarised): 1.9 to 2.4 min each on 16 vCPUs, summing to 6.2 min.", "Together these used 9.8 vCPU-hours."]}}